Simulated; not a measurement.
{"formula": "RbGdO2", "space_group": "R-3m", "property": "lattice thermal conductivity", "of": {"temperature_K": 300}, "method": {"name": "the phonons' Boltzmann equation with three-phonon, four-phonon and isotope scattering but none by spins, and wave-like tunnelling between branches, on forces from r²SCAN", "program": "The DFT code, phono3py 4.13 and FourPhonon 1.3, with our own scripts for the force constants", "known_error": "In our test of r²SCAN near 300 K on 44 crystals that are bonded in three dimensions, it lay typically 13% above single crystals' measured values and 50% above polycrystals', and one in ten was off by a factor of 2. None of those was a metal or a magnet, or held hydrogen."}, "notes": ["The conductivity is a mean over directions, for the perfect lattice as it is at 0 K, whether or not that survives to this temperature.", "The force constants were fitted to the forces in 78 randomly displaced supercells, with Born charges found by perturbation theory with PBEsol, on the crystal as relaxed in that.", "The strongest bonds set the cubic forces' share, which says little of a loosely held atom.", "The carriers' medians are weighted by the heat that each mode carries, and that of the free path needn't be the product of the other two. These medians follow whichever modes still carry the heat, so more scattering can raise them.", "The carriers' speed along a direction is only its part that way, and the figures that name no direction are of the mean.", "Branches are counted from the lowest at each wavevector.", "The phonons' mesh has 3,969 wavevectors, and a listed mode's share of the heat is that of all its equivalent wavevectors together. The modes nearest Γ also stand for the longer waves that the mesh misses, so their shares, and those of the lowest frequencies, depend on the mesh.", "Tunnelling between branches is in the conductivity, and is left out of the shares of the heat and of the medians.", "The grains' walls are taken to scatter every phonon. The values by axis within one grain include tunnelling.", "The heat capacity and the diffusivity too are the vibrations' alone.", "Wavevectors q are in the reciprocal axes of the conventional cell.", "The remaining notes are on the crystal's structure and ground state.", "The gap in r²SCAN is typically 20 to 30% too narrow, by our tests.", "r²SCAN can choose the wrong magnetic order, or give one to a crystal that really has none."], "caution": "Some of these results are doubtful; see the notes after them.", "structure": {"cell": {"a": 3.542, "c": 19.568}, "sites": [["Rb", "3a", 0, 0, 0], ["Gd", "3b", 0, 0, 0.5], ["O", "6c", 0, 0, 0.2261]], "relaxed_in": "r²SCAN", "starting_structure": "a measured one from the Crystallography Open Database"}, "values": {"conductivity_W_per_m_K": 6.9, "conductivity_by_axis_W_per_m_K": {"a": 8.6, "b": 8.6, "c": 3.7}, "isotopically_pure_conductivity_W_per_m_K": 7.0, "conductivity_in_100_nm_grains_W_per_m_K": 5.3, "conductivity_by_axis_within_one_100_nm_grain_W_per_m_K": {"a": 6.6, "b": 6.6, "c": 2.7}, "frequency_below_which_heat_is_carried_in_100_nm_grains_cm-1": {"50%": 90, "90%": 176}, "percent_of_heat_by_the_lowest_three_branches_in_100_nm_grains": 50, "lattice_thermal_diffusivity_mm2_per_s": 3.3, "isochoric_heat_capacity_MJ_per_m3_K": 2.08, "heat_carriers": {"median_free_path_nm": 18, "median_speed_km_per_s": 2.4, "median_lifetime_ps": 8.2, "percent_of_heat_capacity_that_carries_half_the_heat": 3.7}, "heat_carriers_along_the_best_direction": {"median_speed_km_per_s": 1.9, "median_lifetime_ps": 7.8, "percent_of_heat_capacity_that_carries_half_the_heat": 2.7}, "heat_carriers_along_the_worst_direction": {"median_speed_km_per_s": 1.6, "median_lifetime_ps": 12, "percent_of_heat_capacity_that_carries_half_the_heat": 0.75}, "frequency_below_which_heat_is_carried_cm-1": {"50%": 81, "90%": 159}, "percent_of_heat_by_frequency_cm-1": {"0 to 50": 27, "50 to 100": 38, "100 to 150": 23, "150 to 200": 5, "200 to 250": 0, "250 to 300": 3, "over 300": 3}, "percent_of_heat_by_branch": {"1": 14, "2": 22, "3": 21, "4": 12, "5": 18, "6": 7, "7 to 12": 7}, "modes_that_carry_the_most_heat": [{"branch": 3, "at": "q = (1/21, 0, 0)", "equivalent_wavevectors": 6, "frequency_cm-1": 27, "speed_km_per_s": 5.1, "lifetime_ps": 65, "percent_of_heat": 3.9}, {"branch": 2, "at": "q = (1/21, 0, 0)", "equivalent_wavevectors": 6, "frequency_cm-1": 16, "speed_km_per_s": 3.0, "lifetime_ps": 110, "percent_of_heat": 2.3}, {"branch": 1, "at": "q = (1/21, 0, 1/3)", "equivalent_wavevectors": 6, "frequency_cm-1": 19, "speed_km_per_s": 2.6, "lifetime_ps": 100, "percent_of_heat": 1.5}, {"branch": 2, "at": "q = (0, 1/21, 1/3)", "equivalent_wavevectors": 6, "frequency_cm-1": 24, "speed_km_per_s": 3.0, "lifetime_ps": 57, "percent_of_heat": 1.1}, {"branch": 2, "at": "q = (1/21, 0, 1/3)", "equivalent_wavevectors": 6, "frequency_cm-1": 24, "speed_km_per_s": 3.0, "lifetime_ps": 57, "percent_of_heat": 1.1}, {"branch": 3, "at": "q = (0, 1/21, 1/3)", "equivalent_wavevectors": 6, "frequency_cm-1": 33, "speed_km_per_s": 4.2, "lifetime_ps": 23, "percent_of_heat": 0.9}, {"branch": 3, "at": "q = (1/21, 1/21, 1/3)", "equivalent_wavevectors": 12, "frequency_cm-1": 49, "speed_km_per_s": 4.4, "lifetime_ps": 13, "percent_of_heat": 0.9}, {"branch": 3, "at": "q = (1/21, 1/21, 0)", "equivalent_wavevectors": 6, "frequency_cm-1": 46, "speed_km_per_s": 4.6, "lifetime_ps": 20, "percent_of_heat": 0.8}], "heat_capacity_weighted_anharmonic_linewidth_percent_of_frequency": 2.0, "cubic_forces_at_classical_thermal_displacements_percent_of_harmonic": 18, "four_phonon_percent_of_heat_carrying_phonons_scattering": 14, "tunnelling_percent_of_conductivity": 2}, "ground_state": {"method": "r²SCAN", "program": "dft", "energy_above_hull_meV_per_atom": 0, "magnetic_order": "antiferromagnetic"}, "notes_on_the_results": {"notes": ["The forces are those of the antiferromagnetic state that was calculated, at 0 K. Its spins then have less symmetry than the crystal, so the fit averages the force constants over their domains, and misses the harmonic forces by 1.3%. Heat that the spins carry is left out, and so is their scattering of phonons. That scattering would lower the lattice's part, above all where the spins are disordered. In our test at 300 K, MnF₂, MnO and MnTe, and NiO and Fe₂O₃ with a U, came out at 0.7 to 1.4 times their measured conductivities, but Cr₂O₃ at 3.4 times.", "The conductivity would be 22% higher without four-phonon scattering, and 5% lower in the relaxation-time approximation.", "Our own correction for the longest sound waves, which phono3py's mesh samples poorly, gives 6% of the conductivity.", "By the fitted force constants, the lowest optical mode at Γ is 68 cm⁻¹, moving the atoms mostly perpendicular to c, with 68% of its kinetic energy on Rb and 30% on Gd; and the lowest mode of the waves that double the cell, at q = (0, 0, 3/2), is 39 cm⁻¹, moving the atoms mostly perpendicular to c, with 89% of its kinetic energy on Gd and 11% on O. Under 40 cm⁻¹ the fit can be off by tens of cm⁻¹, and can hide a weak instability. A mode can be low because its atoms are heavy, so these shares needn't show which atom is held most loosely.", "A separate calculation of its harmonic spectrum, by frozen waves, found no imaginary mode at its own wavevectors."]}, "run_times": {"this_property": ["Drawing of randomly displaced supercells: 1 s on 4 vCPUs (AMD EPYC).", "r²SCAN single point, 52 runs (spin-polarised): from 11 s (32 atoms, 2×2×2 k-mesh) to 25 s (40 atoms, 10 k-points) on 16 vCPUs (AMD EPYC), summing to 14 min.", "r²SCAN single point, 30 runs (spin-polarised): from 20 s (24 atoms, 2×2×2 k-mesh) to 37 s (40 atoms, 4 k-points) on 4 vCPUs (AMD EPYC), summing to 13 min.", "PBEsol single point, 2 runs (8 atoms, spin-polarised): 7 s (80 k-points) and 13 s (270 k-points) on 4 vCPUs (AMD EPYC).", "PBEsol relaxation (8 atoms, 80 k-points, spin-polarised, 6 steps): 12 s on 4 vCPUs (AMD EPYC).", "PBEsol single point with band energies (8 atoms, 270 k-points, bands at 143 k-points, spin-polarised): 12 s on 16 vCPUs (AMD EPYC).", "PBEsol single point with band energies (8 atoms, 270 k-points, bands at 34 k-points, spin-polarised): 16 s on 4 vCPUs (AMD EPYC).", "PBEsol DFPT permittivity and Born charges with their ground state (8 atoms, 80 k-points, further k-points of its own for the field's response, spin-polarised): 17 s on 16 vCPUs (AMD EPYC).", "phono3py and FourPhonon, phonon Boltzmann transport with three-phonon scattering and randomly sampled four-phonon processes, after a fit of force constants to given forces (4 atoms, 3,969 three-phonon q-points): 3.3 min on 16 vCPUs (AMD EPYC).", "Together these used 5.7 vCPU-hours."]}}